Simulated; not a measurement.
{"formula": "CuTaS3", "space_group": "Pnma", "property": "surface energy and band edges", "of": {"face": "(0 0 1)", "termination": "2 S, with Ta at 0.40 Å beneath it as cut"}, "method": {"name": "r²SCAN on a slab, with HSE06 for the band edges that are marked so", "program": "dft", "known_error": "In our tests on ten faces, ionisation energies were on average 0.4 eV off in HSE06 and 0.8 in r²SCAN, and up to 1.1 and 1.7 too low (MgO), and seven faces' affinities 0.3 and 0.4 eV off on average, and up to 0.9 and 1.2; the surface energy is untested."}, "notes": ["The cut breaks 6.0 Ta–S (2.75 Å) bonds per nm², for the two new faces together.", "The slab is bare and stoichiometric. A learned potential (PET-OMat) chose its cut and starting positions, from which r²SCAN relaxed it, with its middle held. A reconstruction may have been missed.", "The values leave out spin–orbit coupling.", "The remaining notes are on the crystal's structure and ground state.", "r²SCAN puts Cu's and Ag's filled d levels too high, so such a compound's gap is typically 0.6 to 1.1 eV too narrow, and can close."], "values": {"surface_energy_J_per_m2": 0.18, "ionisation_energy_eV": 5.77, "electron_affinity_eV": 5.15, "ionisation_energy_hse06_eV": 6.2, "electron_affinity_hse06_eV": 5.05, "gap_at_face_eV": 0.62, "tensile_surface_stress_averaged_over_directions_N_per_m": 0.5, "outer_atoms_move_out_from_slab_middle_A": {"S": 0.05}}, "structure": {"cell": {"a": 9.555, "b": 3.509, "c": 11.871}, "sites": [["Cu", "4c", 0.2289, 0.25, 0.2138], ["Ta", "4c", 0.3937, 0.25, 0.8679], ["S", "4c", 0.2765, 0.25, 0.4011], ["S", "4c", 0.4196, 0.25, 0.0985], ["S", "4c", 0.4164, 0.25, 0.6765]], "relaxed_in": "r²SCAN", "starting_structure": "a measured one from the Crystallography Open Database", "slab": {"atoms": 40, "thickness_A": 23.7, "surface_cell": {"a": 3.51, "b": 9.56, "gamma": 90.0}}}, "ground_state": {"method": "r²SCAN", "program": "dft", "energy_above_hull_meV_per_atom": 0, "magnetic_order": "none"}, "run_times": {"this_property": ["The learned potential PET-OMat, first guess at the structure, which DFT may not use (20 atoms): 9 s on 4 vCPUs (AMD EPYC).", "The learned potential PET-OMat, screening and relaxations of candidate slabs, 3 runs (at most 128 atoms): from 88 s (1 face) to 7.4 min (15 faces) on 16 vCPUs (AMD EPYC), summing to 12 min.", "r²SCAN relaxation in a fixed cell, 10 runs (cell with vacuum): from 13 s (20 atoms, 21 k-points, 6 steps) to 2.3 min (80 atoms, 22 k-points, 6 steps) on 16 vCPUs (AMD EPYC), summing to 11 min.", "r²SCAN single point, 4 runs (20 atoms): from 15 s (10 k-points, cell with vacuum) to 25 s (80 k-points) on 4 vCPUs (AMD EPYC), summing to 81 s.", "r²SCAN single point, 11 runs: from 13 s (40 atoms, 16 k-points, cell with vacuum) to 2.4 min (80 atoms, 48 k-points, cell with vacuum) on 16 vCPUs (AMD EPYC), summing to 10 min.", "r²SCAN single point with band energies, 4 runs (cell with vacuum): from 29 s (40 atoms, 24 k-points, bands at 23 k-points) to 4.5 min (80 atoms, 48 k-points, bands at 16 k-points) on 16 vCPUs (AMD EPYC), summing to 9.2 min.", "r²SCAN single point with band energies, 2 runs (20 atoms, 48 k-points, bands at 1 k-point): 17 to 19 s each on 4 vCPUs (AMD EPYC).", "HSE06 single point with band energies (20 atoms, 48 k-points, bands at 3 k-points): 35 s on 32 vCPUs (AMD EPYC).", "HSE06 single point, 4 runs (cell with vacuum): from 30 s (20 atoms, 10 k-points) to 4.7 min (60 atoms, 6 k-points) on 16 vCPUs (AMD EPYC), summing to 11 min.", "Together these used 15 vCPU-hours.", "These runs were for 4 cuts of its faces together."]}}